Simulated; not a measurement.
{"formula": "BaCo(SeO3)2", "space_group": "Pnma", "property": "dielectric response", "method": {"name": "r²SCAN+U (U = 2.3 eV on Co) finite displacements for the vibrations and the Born charges, by forces and Berry phases, and HSE06 perturbation theory for the electronic permittivity, at 0 K, in its magnetic order and averaged over that order's domains", "program": "dft", "known_error": "In our tests of this method on magnetic insulators in which HSE06 gave a value, most of them with a U, the electronic permittivity was typically 5% from the measured one (12 crystals, whose mean errors reached 10%), and the static one typically 7% (15, many measured at room temperature, whose mean errors reached 21%)."}, "notes": ["The indices and the reflectance, at normal incidence, hold well below the gap and above the vibrations, and the polarisability is by Clausius and Mossotti's relation. A single permittivity is a mean over directions, and the single index and the reflectance follow from the mean electronic permittivity. The principal indices are listed lowest first, and the birefringence is their spread.", "Tensors have x along a and y in the plane of a and b, and a Born tensor is that of the atom at its site's listed position, with a row for each direction of the field. An element's sites are numbered in the structure's order.", "The listed frequencies are harmonic, at Γ and transverse, with each degenerate set given once. Stability away from Γ wasn't calculated.", "The remaining notes are on the crystal's structure and ground state.", "In our tests on oxides, the gap in r²SCAN with a U missed measured ones by 0.5 eV on average, and was about as often too wide as too narrow.", "r²SCAN+U can choose the wrong magnetic order, or give one to a crystal that really has none."], "caution": "Some of these results are doubtful; see the notes after them.", "structure": {"cell": {"a": 15.088, "b": 5.497, "c": 7.28}, "sites": [["Ba", "4c", 0.1178, 0.25, 0.0759], ["Co", "4c", 0.3754, 0.25, 0.2066], ["Se", "4c", 0.0149, 0.25, 0.6285], ["Se", "4c", 0.2314, 0.25, 0.5323], ["O", "4c", 0.3429, 0.25, 0.4862], ["O", "4c", 0.4065, 0.25, 0.9281], ["O", "8d", 0.0242, 0.0117, 0.7791], ["O", "8d", 0.2262, 0.0094, 0.6789]], "relaxed_in": "r²SCAN+U (U = 2.3 eV on Co)", "starting_structure": "a calculated one from the Materials Project"}, "values": {"static_permittivity": 9.15, "electronic_permittivity": 3.34, "ionic_permittivity": 5.81, "refractive_index": 1.83, "principal_refractive_indices": [1.783, 1.819, 1.882], "birefringence": 0.099, "reflectance_below_the_gap": 0.086, "electronic_polarisability_Å3_per_formula_unit": 15.8, "static_permittivity_tensor": [[7.72, 0, 0], [0, 11.3, 0], [0, 0, 8.41]], "electronic_permittivity_tensor": [[3.31, 0, 0], [0, 3.54, 0], [0, 0, 3.18]], "born_charges_e": [{"site": "Ba", "mean": 2.78, "tensor": [[2.83, 0, 0.01], [0, 2.89, 0], [-0.25, 0, 2.63]]}, {"site": "Co", "mean": 2.38, "tensor": [[2.32, 0, -0.7], [0, 2.65, 0], [-0.06, 0, 2.19]]}, {"site": "Se1", "mean": 2.4, "tensor": [[2.04, 0, 0.69], [0, 3.05, 0], [0.72, 0, 2.1]]}, {"site": "Se2", "mean": 2.63, "tensor": [[2.48, 0, -0.65], [0, 3.28, 0], [-0.95, 0, 2.15]]}, {"site": "O1", "mean": -1.77, "tensor": [[-2.26, 0, 0.33], [0, -1.51, 0], [0.92, 0, -1.53]]}, {"site": "O2", "mean": -1.5, "tensor": [[-2.09, 0, 0.47], [0, -1.08, 0], [0.74, 0, -1.34]]}, {"site": "O3", "mean": -1.74, "tensor": [[-1.3, 0.3, -0.28], [0.04, -2.27, 0.81], [0.1, 0.38, -1.64]]}, {"site": "O4", "mean": -1.73, "tensor": [[-1.35, -0.32, 0.3], [-0.03, -2.37, 1.04], [0.09, 0.65, -1.46]]}], "infrared_active_frequencies_cm-1": [47, 78, 80, 86, 93, 100, 102, 109, 119, 125, 135, 148, 158, 160, 184, 188, 193, 214, 216, 216, 249, 280, 283, 328, 335, 357, 365, 380, 404, 406, 407, 485, 491, 501, 502, 678, 697, 703, 713, 762, 771, 800, 806, 817, 820], "permittivity_that_each_adds": [0.08, 0.56, 0.97, 0.09, 0.2, 0.31, 0.49, 0.0, 0.13, 0.03, 0.13, 0.01, 0.0, 0.06, 0.0, 0.01, 0.23, 0.15, 0.11, 0.03, 0.61, 0.12, 0.46, 0.06, 0.01, 0.0, 0.0, 0.0, 0.01, 0.0, 0.06, 0.06, 0.14, 0.04, 0.01, 0.09, 0.07, 0.26, 0.13, 0.03, 0.0, 0.03, 0.02, 0.0, 0.0], "other_optical_frequencies_cm-1": [37, 48, 57, 61, 62, 63, 69, 83, 86, 90, 94, 99, 102, 108, 109, 111, 115, 116, 119, 133, 135, 140, 144, 161, 161, 164, 167, 171, 171, 197, 198, 205, 210, 214, 218, 220, 222, 245, 249, 255, 256, 269, 292, 337, 354, 357, 362, 366, 375, 391, 395, 400, 400, 406, 484, 494, 510, 517, 678, 691, 691, 693, 705, 716, 717, 739, 755, 770, 792, 797, 806, 818], "highest_polar_longitudinal_frequency_cm-1": 828}, "ground_state": {"method": "r²SCAN+U", "program": "dft", "energy_above_hull_meV_per_atom": 0, "magnetic_order": "antiferromagnetic"}, "notes_on_the_results": {"notes": ["Perturbation theory here doesn't take r²SCAN with spin, so the electronic permittivity is HSE06's, on the same structure. The field's k-mesh was a little too coarse. So HSE06's response is corrected by half of the change that PBEsol+U shows from that mesh to a converged one, since HSE06's electronic permittivity changed by about that share in our tests. Uncorrected, the mean electronic permittivity is 3.33.", "Of the 5.81 that the ions add to the mean permittivity, 0.97 comes from the vibration at 80 cm⁻¹ (kinetic energy 57% O and 35% Ba), 0.61 from that at 249 cm⁻¹ (80% O and 19% Co) and 0.56 from that at 78 cm⁻¹ (42% Ba, 34% Se and 20% O). The polar vibrations' mean frequency, weighted by what each adds and taken over inverse squares, is 117 cm⁻¹. That leaves out those under 78 cm⁻¹, which together add only 0.08.", "The lowest optical vibration's kinetic energy is 46% Ba, 38% O and 14% Se, and the highest one's 85% O and 15% Se.", "The structure's symmetry forbids piezoelectricity.", "For comparison, the crystal was relaxed again and calculated wholly in PBEsol, with a U of 3.32 eV on Co. Its volume there is 1.9% smaller. Its gap on the k-mesh is then 2.83 eV. That gives a mean electronic permittivity of 3.89 and a static one of 10.4, with the lowest vibration at 33 cm⁻¹. That relaxation, and any run in PBEsol with phonons or Berry phases, count in this record's times, but not in its values."]}, "run_times": {"this_property": ["r²SCAN+U finite-difference Γ-point phonons with their ground state (40 atoms, 18 k-points, spin-polarised): 88 min on 16 vCPUs (AMD EPYC).", "r²SCAN+U single point with Berry-phase polarisation, 61 runs (40 atoms, 40 k-points, spin-polarised): 55 s to 2.0 min each on 16 vCPUs (AMD EPYC), summing to 84 min.", "HSE06 single point (40 atoms, 6 k-points, spin-polarised): 17 min on 16 vCPUs (AMD EPYC).", "HSE06 DFPT permittivity and Born charges with their ground state (40 atoms, 6 k-points, spin-polarised): 98 min on 32 vCPUs (AMD EPYC).", "PBEsol+U single point, 3 runs (40 atoms, spin-polarised): from 20 s (18 k-points) to 45 s (64 k-points) on 16 vCPUs (AMD EPYC), summing to 97 s.", "PBEsol+U search for the lowest filling of the orbitals (40 atoms, 6 k-points, spin-polarised, light settings): 15 min on 4 vCPUs (AMD EPYC).", "PBEsol+U single point with band energies, 5 runs (40 atoms, 64 k-points, spin-polarised): from 55 s (bands at 10 k-points) to 88 s (bands at 42 k-points) on 16 vCPUs (AMD EPYC), summing to 5.9 min.", "PBEsol+U DFPT permittivity and Born charges with their ground state, 2 runs (40 atoms, spin-polarised): 7.0 min (6 k-points) and 31 min (24 k-points) on 16 vCPUs (AMD EPYC).", "PBEsol+U relaxation, 2 runs (40 atoms, spin-polarised): 51 s (18 k-points, 9 steps) and 61 s (64 k-points, 2 steps) on 16 vCPUs (AMD EPYC).", "PBEsol+U DFPT Γ-point phonons, permittivity and Born charges with their ground state (40 atoms, 24 k-points, spin-polarised): 5.5 h on 16 vCPUs (AMD EPYC).", "Together these used 204 vCPU-hours."]}}